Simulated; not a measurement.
{"formula": "Nb6InSb", "space_group": "Pm-3", "property": "Bader charges", "method": {"name": "r²SCAN, with Bader's analysis of the density", "program": "our DFT code", "known_error": "In our tests on over 100 crystals, our DFT code's and VASP's mean charges of an element differed by 0.01 e in the median, and by about 0.3 e at most, in perchlorates, where our DFT code's match a calculation with all the electrons."}, "notes": ["A Bader charge is not an oxidation state: in a salt it's usually smaller, and in an alloy it also counts how the atoms share the space.", "Our own script averages the atoms' charges, and gives any maximum of the density on a bond between two like atoms of a non-metal or metalloid to those atoms.", "Electrons between the atoms, as in an electride, count as an atom's unless the density has a maximum there.", "The values leave out spin–orbit coupling."], "caution": "The crystal's structure or ground state is in some doubt; see the notes after the results.", "structure": {"cell": {"a": 5.297}, "sites": [["Nb", "6f", 0.254, 0, 0.5], ["In", "1a", 0, 0, 0], ["Sb", "1b", 0.5, 0.5, 0.5]], "relaxed_in": "r²SCAN", "starting_structure": "a calculated one, made by putting other elements into a structure from the Materials Project or the Crystallography Open Database and relaxing it with the learned potential PET-OMat"}, "values": {"mean_charges_e": {"Nb": 0.32, "In": -0.78, "Sb": -1.15}, "mean_basin_volumes_Å3": {"Nb": 17.4, "In": 20.7, "Sb": 23.2}}, "ground_state": {"method": "r²SCAN", "program": "our DFT code", "energy_above_hull_meV_per_atom": 21, "magnetic_order": "ferromagnetic", "kind_of_order_is_decided_in_this_method": false}, "notes_on_the_results": {"notes": ["The remaining notes are on the crystal's structure and ground state.", "The magnetic order is undecided, since the lowest states are too close to rank with confidence. DFT often gives a metal weak moments that the real one lacks, so this one's may not be real."]}, "run_times": {"this_property": ["Our DFT code, r²SCAN single point with Bader charges (8 atoms, 686 k-points, spin-polarised): 51 s on 4 vCPUs (AMD EPYC)."]}}